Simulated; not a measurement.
{"formula": "VNi2Pt", "space_group": "I-4m2", "property": "plasma frequency and Fermi velocity", "method": {"name": "r²SCAN", "program": "The DFT code and BoltzTraP2 26.3.1", "known_error": "In our tests on 28 metals, its plasma frequencies missed the measured ones by 13% in the median and were mostly too high, most of all in the magnets Fe and FeSn, at 1.7 and 2.6 times the measured."}, "notes": ["BoltzTraP2 interpolated the bands from 310 irreducible k-points. The sums over the Fermi surface are at 300 K, without spin–orbit coupling. The plasma frequency is Drude's, unscreened. All electrons are taken to have one mean free path λ, which isn't calculated. Correlations that make electrons heavier are left out.", "These are the figures of the magnetic order that is given, and can change much with that order."], "caution": "The crystal's structure or ground state is in some doubt; see the notes after the results.", "structure": {"cell": {"a": 3.623, "c": 7.438}, "sites": [["V", "2a", 0, 0, 0], ["Ni", "2b", 0, 0, 0.5], ["Ni", "2c", 0, 0.5, 0.25], ["Pt", "2d", 0, 0.5, 0.75]], "relaxed_in": "r²SCAN", "starting_structure": "a calculated one from the Alexandria database"}, "values": {"plasma_frequency_eV": 3.96, "rms_fermi_velocity_1e5_m_per_s": 3.21, "resistivity_times_mean_free_path_1e-16_ohm_m2": 10.7, "lowest_plasma_frequency_eV": 3.56, "highest_plasma_frequency_eV": 4.15, "resistivity_times_mean_free_path_along_best_axis_1e-16_ohm_m2": 9.64, "resistivity_times_mean_free_path_along_worst_axis_1e-16_ohm_m2": 13.6}, "ground_state": {"method": "r²SCAN", "program": "dft", "energy_above_hull_meV_per_atom": 0, "magnetic_order": "antiferromagnetic"}, "notes_on_the_results": {"notes": ["The plasma frequency is 4.15 eV in the ab plane and 3.56 along c, with a root mean square of 3.96. On their own k-mesh, these sums have 0.71 states per eV and atom at the Fermi level.", "The resistivity times λ is 9.64 × 10⁻¹⁶ Ω m² in the ab plane and 13.6 along c, with a harmonic mean of 10.7.", "The remaining notes are on the crystal's structure and ground state.", "Only some starts reach its moments, and DFT often gives such a metal moments that the real one lacks, so this one's may not be real."]}, "run_times": {"this_property": ["r²SCAN single point with band energies, 3 runs (8 atoms, 2,400 k-points, spin-polarised): from 58 s (bands at 310 k-points) to 71 s (bands at 320 k-points) on 16 vCPUs (AMD EPYC), summing to 3.1 min.", "BoltzTraP2, band interpolation and Boltzmann transport, 2 runs (8 atoms, 14 bands): 7 s (142 irreducible k-points) and 7 s (310 irreducible k-points) on 4 vCPUs (AMD EPYC).", "Together these used 51 vCPU-minutes."]}}